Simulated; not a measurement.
{"formula": "C24H22N2O22V2", "space_group": "P-1", "property": "orbital make-up of the electronic states", "method": {"name": "r²SCAN+rVV10, with Löwdin's projections of the states", "program": "our DFT code", "known_error": "In our tests on 61 crystals, our DFT code and VASP agreed within 0.05 eV on a centre and 1 point on a share nine times in ten, but another choice of orbitals often changes a share by 10 to 60% of itself, and typically moves a centre by 0.1 eV, or by 0.3 for an early metal's d and 0.7 for a metal's p."}, "notes": ["Our DFT code projects the states on free atoms' orbitals, made orthogonal by Löwdin's method, and our own script averages over energy, so counts and shares are approximate.", "A shell's centre is the mean energy of the middle 80% of its filled states, over all its element's atoms, and its marks are the means around their 10% and 90% points. Its count includes its share of the bonds, so a formally empty shell has one too.", "Energies are from the valence-band top, and states are counted down to −12 eV. A shell may have gaps between its marks, so its centre is a mean and needn't be a level. Weight in a distant band can pull a mark far out, and the centre too.", "The shares of the highest filled and the lowest empty state are means over any states that are degenerate with them. Those within 0.3 eV can differ, since a flatter band nearby can outweigh that state.", "The rest of the states lies in shells that aren't named, such as most elements' outer s, or in no orbital, as between the atoms. Most metals' empty p shells aren't projected on, so their neighbours' counts and shares take in part of that weight.", "The remaining notes are on the crystal's structure and ground state.", "Without a U, the gap in r²SCAN+rVV10 of a compound with moments on an open d shell can be several times too narrow.", "r²SCAN+rVV10 can choose the wrong magnetic order, or give one to a crystal that really has none."], "caution": "Some of these results are doubtful; see the notes after them.", "structure": {"cell": {"a": 7.885, "b": 9.644, "c": 9.775, "alpha": 101.72, "beta": 108.77, "gamma": 91.39}, "sites": [["N", "2i", 0.1321, 0.2212, 0.4145], ["H", "2i", 0.087, 0.758, 0.0979], ["H", "2i", 0.1233, 0.0846, 0.7643], ["H", "2i", 0.1299, 0.3692, 0.7145], ["H", "2i", 0.2239, 0.653, 0.8019], ["H", "2i", 0.3001, 0.3222, 0.8372], ["H", "2i", 0.3084, 0.1301, 0.157], ["H", "2i", 0.3279, 0.9134, 0.8812], ["H", "2i", 0.3571, 0.7789, 0.5033], ["H", "2i", 0.3807, 0.9063, 0.1691], ["H", "2i", 0.4075, 0.6323, 0.5465], ["H", "2i", 0.5002, 0.0185, 0.2973], ["V", "2i", 0.3749, 0.2956, 0.5856], ["C", "2i", 0.0277, 0.3129, 0.3512], ["C", "2i", 0.0481, 0.6453, 0.0514], ["C", "2i", 0.0843, 0.9711, 0.7358], ["C", "2i", 0.0797, 0.0824, 0.3725], ["C", "2i", 0.1275, 0.4029, 0.038], ["C", "2i", 0.1401, 0.7307, 0.7553], ["C", "2i", 0.1199, 0.4596, 0.4065], ["C", "2i", 0.1749, 0.5496, 0.0899], ["C", "2i", 0.1966, 0.8756, 0.7995], ["C", "2i", 0.2171, -0.0004, 0.456], ["C", "2i", 0.261, 0.2947, 0.0658], ["C", "2i", 0.3511, 0.6057, 0.2015], ["O", "2i", 0.0575, 0.5626, 0.3585], ["O", "2i", 0.1946, 0.8688, 0.4311], ["O", "2i", 0.2217, 0.2069, 0.1389], ["O", "2i", 0.2345, 0.3127, 0.7311], ["O", "2i", 0.274, 0.4664, 0.5085], ["O", "2i", 0.3545, 0.079, 0.553], ["O", "2i", 0.3833, 0.2867, 1.0134], ["O", "2i", 0.4072, 0.7367, 0.2335], ["O", "2i", 0.4203, 0.0073, 0.1956], ["O", "2i", 0.4473, 0.5265, 0.2762], ["O", "2i", 0.4614, 0.7241, 0.5435]], "relaxed_in": "r²SCAN+rVV10", "starting_structure": "a measured one from the Crystallography Open Database"}, "values": {"filled_shells": {"N 2p": {"electrons_per_atom": 3.3, "centre_eV": -5.83, "lower_mark_eV": -9.5, "upper_mark_eV": -3.3}, "H 1s": {"electrons_per_atom": 0.5, "centre_eV": -7.83, "lower_mark_eV": -10.4, "upper_mark_eV": -4.9}, "V 3d": {"electrons_per_atom": 3.1, "centre_eV": -2.12, "lower_mark_eV": -7.1, "upper_mark_eV": 0.0}, "C 2p": {"electrons_per_atom": 2.2, "centre_eV": -6.3, "lower_mark_eV": -9.7, "upper_mark_eV": -2.7}, "O 2p": {"electrons_per_atom": 4.7, "centre_eV": -5.12, "lower_mark_eV": -9.0, "upper_mark_eV": -2.6}}, "shares_within_0.3_eV_of_the_valence_band_top_percent": {"V 3d": 81, "O 2p": 11, "C 2p": 7, "H 1s": 1, "the rest": 1}, "shares_within_0.3_eV_of_the_conduction_band_bottom_percent": {"C 2p": 65, "O 2p": 18, "N 2p": 8, "V 3d": 5, "the rest": 3}, "shares_of_the_highest_filled_state_percent": {"V 3d": 81, "O 2p": 14, "C 2p": 4, "the rest": 1}, "shares_of_the_lowest_empty_state_percent": {"C 2p": 71, "O 2p": 21, "N 2p": 4, "V 3d": 1, "the rest": 4}}, "ground_state": {"method": "r²SCAN+rVV10", "program": "our DFT code", "energy_above_hull_meV_per_atom": 129, "magnetic_order": "antiferromagnetic", "kind_of_order_is_decided_in_this_method": false}, "notes_on_the_results": {"notes": ["What a shell has below the lowest energy that is counted, as in the 2s bands of N, O and F, is left out, so its count can be short. That limit may run through a band here, so the marks and centres of H 1s may depend on it.", "The remaining notes are on the crystal's structure and ground state.", "Its volume ends 6% smaller than in the measured structure from which it began. The calculation leaves out thermal and zero-point expansion.", "The magnetic order is undecided, since the lowest states are too close to rank with confidence.", "The gap depends on the order: in r²SCAN+rVV10 and on the same k-points, another state, with a net moment of 2.0 μB per formula unit, has a gap that is 0.07 eV narrower."]}, "run_times": {"this_property": ["Our DFT code, r²SCAN+rVV10 single point with density of states (72 atoms, 36 k-points, 288-point k-mesh for the density of states, spin-polarised): 29 min on 16 vCPUs (Intel Xeon)."]}}